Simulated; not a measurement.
{"material": "Lu on α-Ga₂O₃(11-20)", "family": "contacts to zinc oxide and gallium oxide", "design": {"semiconductor": "alpha-Ga2O3", "face": "(11-20)", "contact": "Lu"}, "method": "Our DFT code. The contact is strained by up to 7% to fit the semiconductor's face, in up to eight orientations. For each, the learned potential PET-MAD searches where the two crystals end and how their outer atoms lie. Cells are ranked by its interface energy plus its energy for straining 1 nm of the contact. The lowest four, of those within 0.4 J/m² of the lowest, are relaxed in r²SCAN with PAW at 480 eV. Each alternates semiconductor and contact, with no vacuum and two interfaces, which are searched separately. Unless the face is polar, its barrier is the mean of the two. The electrostatic potential in the semiconductor's middle places the bulk's HSE06 band edges against r²SCAN's Fermi level, and the result is the mean over the cells. A cell's k-mesh is shifted to leave out the zone's centre and its other high-symmetry points, so that r²SCAN's narrow gap holds the Fermi level back less. VASP supplied the edges' small steps from the k-mesh to the true extrema, and the valence edge's rise by spin–orbit coupling.", "check_against_measurements": {"summary": "This method failed its comparison with measurements on such contacts. Against published electron barriers of 28 contacts on ZnO and β-Ga₂O₃, it was 0.57 eV off (root mean square), and 0.28 eV too low on average. The difference between two contacts was 0.75 eV off, which is worse than the 0.25 eV of predicting none, as it makes barriers vary with the metal far more than measured ones do. Compounds and interface energies are unchecked. That comparison came before the search was made to favour stoichiometric faces, and a rerun of most of its cases was still worse than predicting none. The calculated gaps of ZnO and β-Ga₂O₃ are only 2.50 and 4.19 eV, against a measured 3.35 (as quoted in Allen's thesis, University of Canterbury, 2008) and 4.88 (as quoted by Mock et al., Physical Review B 96, 245205, 2017), so hole barriers are probably too low. So these values are this method's, and aren't known to be a real contact's.", "properties": {}}, "known_limit": "Where our DFT code holds a lanthanide's 4f shell in the core, it uses pslibrary's PAW files with an added f projector. That projector was set by agreement with VASP, so a repeat in VASP isn't wholly independent.", "no_result": "1 of its 1 cells gave no result, as their electrons didn't reach self-consistency, their distances or energies were impossible, or their runs were lost.", "run_times": ["structure search with the learned potential PET-MAD (107 atoms): 517 s on 16 vCPUs (AMD EPYC).", "r²SCAN relaxation in our DFT code (107 atoms): 1,802 s on 16 vCPUs (AMD EPYC).", "r²SCAN single point in our DFT code (107 atoms): 406 s on 16 vCPUs (AMD EPYC)."]}